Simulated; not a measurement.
{"formula": "Ni6GaAs", "space_group": "P4/mmm", "property": "orbital make-up of the electronic states", "method": {"name": "r²SCAN, with Löwdin's projections of the states", "program": "our DFT code", "known_error": "In our tests on 61 crystals, our DFT code and VASP agreed within 0.05 eV on a centre and 1 point on a share nine times in ten, but another choice of orbitals often changes a share by 10 to 60% of itself, and typically moves a centre by 0.1 eV, or by 0.3 for an early metal's d and 0.7 for a metal's p."}, "notes": ["Our DFT code projects the states on free atoms' orbitals, made orthogonal by Löwdin's method, and our own script averages over energy, so counts and shares are approximate.", "A shell's centre is the mean energy of the middle 80% of its filled states, over all its element's atoms, and its marks are the means around their 10% and 90% points. Its count includes its share of the bonds, so a formally empty shell has one too.", "Energies are from the Fermi level, and states are counted down to −12 eV, or −17 for Ga 4s, Ga 4p, As 4s and As 4p. A shell may have gaps between its marks, so its centre is a mean and needn't be a level. Weight in a distant band can pull a mark far out, and the centre too.", "Densities of states are of both spins, and are converged to about 5%, except beside narrow peaks and in dips. Those at the Fermi level are averaged over about 0.1 eV, so beside a steep edge they take in its tail.", "The rest of the states lies in shells that aren't named, such as most elements' outer s, or in no orbital, as between the atoms. Most metals' empty p shells aren't projected on, so their neighbours' counts and shares take in part of that weight."], "caution": "The crystal's structure or ground state is in some doubt; see the notes after the results.", "structure": {"cell": {"a": 3.534, "c": 7.096}, "sites": [["Ni", "1a", 0, 0, 0], ["Ni", "1b", 0, 0, 0.5], ["Ni", "4i", 0, 0.5, 0.2516], ["Ga", "1c", 0.5, 0.5, 0], ["As", "1d", 0.5, 0.5, 0.5]], "relaxed_in": "r²SCAN", "starting_structure": "a calculated one, made by putting other elements into a structure from the Materials Project or the Crystallography Open Database and relaxing it with the learned potential PET-OMat"}, "values": {"filled_shells": {"Ni 3d": {"electrons_per_atom": 8.9, "centre_eV": -1.98, "lower_mark_eV": -3.9, "upper_mark_eV": -0.7}, "Ga 4s": {"electrons_per_atom": 1.3, "centre_eV": -7.57, "lower_mark_eV": -9.8, "upper_mark_eV": -2.5}, "Ga 4p": {"electrons_per_atom": 2.5, "centre_eV": -4.39, "lower_mark_eV": -7.6, "upper_mark_eV": -2.1}, "As 4s": {"electrons_per_atom": 1.7, "centre_eV": -12.66, "lower_mark_eV": -14.1, "upper_mark_eV": -4.7}, "As 4p": {"electrons_per_atom": 3.6, "centre_eV": -5.87, "lower_mark_eV": -7.9, "upper_mark_eV": -3.0}}, "states_at_the_fermi_level_per_eV_per_atom": 0.56, "mean_states_per_eV_per_atom_in_ranges_from_the_fermi_level": {"−1.5 to 0 eV": 2.02, "−0.3 to 0 eV": 0.86, "0 to 0.3 eV": 0.41, "0 to 1.5 eV": 0.47}, "shares_at_the_fermi_level_percent": {"Ni 3d": 94, "As 4p": 3, "Ga 4p": 1, "the rest": 2}, "states_at_the_fermi_level_per_eV_per_atom_of_its_element": {"Ni 3d": 0.7, "Ga 4s": 0.02, "Ga 4p": 0.046, "As 4s": 0.003, "As 4p": 0.13}}, "ground_state": {"method": "r²SCAN", "program": "our DFT code", "energy_above_hull_meV_per_atom": 25, "magnetic_order": "ferromagnetic", "kind_of_order_is_decided_in_this_method": false}, "notes_on_the_results": {"notes": ["Within 1.5 eV of the Fermi level the density of states, per eV and atom and averaged over about 0.1 eV, is highest (3.43) at −1.15 eV. It stays above half of that from −1.58 to −0.73 eV, which reaches beyond those 1.5 eV. Within 1.5 eV of the Fermi level it is lowest (0.28) at the upper end of that range.", "The remaining notes are on the crystal's structure and ground state.", "The magnetic order is undecided, since the lowest states are too close to rank with confidence. DFT often gives a metal weak moments that the real one lacks, so this one's may not be real."]}, "run_times": {"this_property": ["Our DFT code, r²SCAN single point with density of states (8 atoms, 500 k-points, 3,610-point k-mesh for the density of states, spin-polarised): 34 s on 16 vCPUs (AMD EPYC)."]}}